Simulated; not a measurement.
{"material": "amorphous SiO₂/largely crystalline HfO₂ with an oxide layer of 75% B and 25% Zr", "family": "dipole layers between amorphous silica and largely crystalline hafnia", "design": {"dopant": "B", "codopant": "Zr", "share": 25}, "added_cations_1e14_per_cm2": {"B": 5.44, "Zr": 1.81}, "method": "Learned potentials made this structure. NEP89 quenched the two films, and PET-MAD relaxed them, and then, with every mass set to 25 u, melted the middle of the stack at 5000 K, held it at 3200 K for 4.5 ps, cooled it to 1400 K in 9 ps and then to 100 K, and relaxed it. r²SCAN at 500 eV (PAW, Γ point, dipole correction) then relaxed it for up to 12 steps, towards 0.12 eV/Å. Atoms tagged 0 stayed where the potentials put them, and those tagged 2 moved as one body. The undoped stacks' and crystalline oxides' values were calculated beforehand in the DFT code, with the same PAW files. A threshold shift is the vacuum step of a blank, which is the same stack with a layer of HfO₂, less this stack's.", "check_against_measurements": "This method missed its check: for six elements, differences between mean shifts were 0.32 V off, where 0.25 was allowed and predicting no change gives 0.44. That supports a large change's direction, and not its size. The other quantities are unchecked. No measured shift was compared for B. No measured shift was compared for Zr.", "limits": "There is no silicon channel, gate metal or fixed charge, and the layer was put at the interface by hand. The potentials have no explicit long-range electrostatics. PET-MAD's energies favour large dipoles more than r²SCAN's do, so it probably exaggerates differences between layers. The slab's free faces can set its gap. The melt's height is fixed by an assumed volume for each oxide, which the added thickness mostly repeats.", "note": "This is one small glass. Its step scatters from glass to glass by 0.6 to 1.2 V, depending on the layer, so only the mean of many is a prediction. A state's shares are as the DFT code divides it among the atoms, and another division would give other shares.", "zero_of_the_shifts": "The blank only adds HfO₂ to HfO₂, which should shift nothing, yet its vacuum step lies 0.26 ± 0.05 V from that of the stack with no layer, for an unknown cause. So the zero of these shifts is unsure by about that much, and those from the blank were mostly more negative than the measured ones. This layer's mean shift is negative from the blank and positive from the stack with no layer, so the calculation doesn't show which way it moves a threshold.", "threshold_shift_of_all_cells_V": {"mean": -0.006, "standard_error": 0.083, "cells": 126, "mean_from_the_stack_with_no_layer": 0.252}, "r2SCAN": {"vacuum_step_hafnia_less_silica_eV": -2.094, "slab_gap_eV": 4.341, "highest_filled_state_shares": {"O": 0.95, "Si": 0.0, "Hf": 0.04, "Zr": 0.0, "B": 0.01}, "lowest_empty_state_shares": {"O": 0.4, "Si": 0.0, "Hf": 0.6, "Zr": 0.0, "B": 0.0}, "threshold_shift_V": 0.269, "largest_force_left_eV_per_angstrom": 0.119, "dopants": {"B": {"effective_coordination_number": 2.96, "oxygen_bond_angstrom": 1.372, "share_of_its_oxygens_on_Si": 0.13, "share_of_its_oxygens_on_Hf": 0.53}, "Zr": {"effective_coordination_number": 4.33, "oxygen_bond_angstrom": 2.008, "share_of_its_oxygens_on_Si": 0.22, "share_of_its_oxygens_on_Hf": 0.33}}, "Si_O_Si_bridges": 46, "oxygens_on_one_Si": 4, "O_O_bonds": 0}, "structure_from_the_learned_potentials": {"cell_angstrom": [10.5, 10.5, 29.0], "elements": "O Si O O O O O O Si Si O O O Si O O O Si O O Si O O O Si Si O Si Si Si Si O O O O O O Si Si O Si O Si O O O O O Si Si O O O Si O O O Si O O Si O Si O O Si Si O O O O O Hf O O O Hf O O O O O O O O O Hf O Hf O O O O O O O Hf O O O O O Hf O Hf O O O Hf O Hf Hf Hf O O O Hf O Hf Hf O O O Hf Hf O Hf O Hf O O Hf O O O Hf O Hf Hf Hf O Hf O O O O Zr B Zr B O O O O O O B O O O B B O O B", "tags": "110000110001111101010001101100011000100010010101110001001001010101101000212111222211222212122122111221111212222212121111211221222122111112122111111111111111111111111", "positions_angstrom": [[0.784, 3.257, 12.959], [0.891, 1.011, 9.404], [7.84, 9.416, 5.756], [8.157, 5.403, 7.545], [1.144, 0.239, 6.002], [3.814, 4.537, 5.743], [7.469, 9.319, 10.381], [6.474, 0.991, 9.852], [5.002, 1.686, 6.278], [2.759, 5.348, 6.706], [5.724, 2.92, 5.532], [5.562, 1.933, 12.351], [4.914, 9.295, 10.235], [4.774, 8.796, 11.784], [7.267, 6.148, 11.694], [4.805, 7.194, 12.027], [7.448, 3.324, 9.053], [8.718, 5.41, 11.437], [1.737, 1.59, 8.124], [9.155, 4.451, 14.938], [8.158, 5.497, 5.917], [0.932, 2.723, 5.804], [3.029, 6.828, 6.124], [9.13, 5.141, 9.88], [9.989, 8.102, 11.775], [9.995, 9.21, 8.808], [9.942, 8.431, 10.199], [1.595, 2.31, 11.982], [6.322, 9.556, 6.322], [4.019, 7.942, 6.74], [8.679, 4.283, 8.595], [5.413, 5.741, 10.006], [9.809, 6.508, 11.988], [1.177, 5.092, 6.604], [6.14, 9.698, 7.94], [0.122, 8.522, 5.759], [1.639, 0.803, 12.638], [4.744, 5.787, 8.602], [5.435, 4.437, 5.986], [9.903, 0.354, 8.857], [5.677, 5.913, 11.579], [5.652, 0.36, 5.661], [0.051, 3.935, 6.382], [5.129, 4.56, 12.286], [9.838, 3.474, 7.777], [5.02, 3.12, 10.083], [8.956, 8.503, 7.795], [1.701, 10.334, 10.259], [1.897, 9.917, 11.836], [6.13, 2.397, 9.164], [4.578, 7.365, 8.176], [5.369, 8.294, 5.908], [9.338, 4.465, 5.428], [7.528, 9.701, 11.977], [8.583, 6.984, 5.517], [2.973, 9.179, 6.649], [0.808, 2.193, 10.525], [1.333, 9.26, 6.606], [5.412, 1.902, 7.823], [3.12, 2.836, 11.823], [9.041, 8.372, 6.174], [6.068, 9.353, 12.606], [1.845, 1.586, 6.505], [8.79, 8.896, 12.548], [5.596, 4.886, 7.549], [4.684, 3.125, 11.665], [6.228, 9.933, 9.521], [3.397, 1.702, 6.095], [0.893, 8.725, 12.294], [3.217, 5.222, 8.288], [0.969, 8.95, 8.163], [6.674, 5.241, 5.288], [6.441, 7.815, 23.286], [1.235, 9.85, 19.268], [10.397, 6.077, 23.659], [3.868, 5.978, 19.974], [7.916, 7.726, 19.361], [9.38, 4.293, 17.896], [2.339, 9.573, 23.706], [5.144, 9.564, 23.656], [2.657, 4.318, 21.882], [10.438, 4.329, 21.696], [3.96, 9.568, 20.167], [9.761, 1.151, 17.764], [2.339, 6.067, 23.7], [7.913, 0.819, 21.895], [6.439, 0.816, 23.282], [7.585, 9.569, 23.712], [5.407, 4.543, 19.589], [10.444, 0.82, 21.699], [1.558, 4.178, 17.944], [10.389, 2.58, 23.65], [2.663, 0.818, 21.891], [1.217, 6.126, 19.446], [5.194, 7.81, 21.697], [7.916, 7.823, 21.901], [3.338, 8.362, 16.526], [6.967, 1.292, 19.111], [9.868, 1.326, 14.699], [5.187, 4.315, 21.69], [2.333, 2.572, 23.701], [2.234, 10.027, 15.921], [5.23, 0.581, 19.558], [9.243, 9.387, 20.095], [2.924, 2.564, 18.302], [10.446, 7.834, 21.706], [4.099, 4.261, 18.017], [7.91, 4.324, 21.889], [3.777, 6.067, 22.173], [7.58, 2.569, 23.701], [9.028, 6.073, 22.185], [1.19, 4.321, 23.279], [2.727, 5.801, 18.023], [5.192, 0.811, 21.694], [4.268, 2.586, 20.003], [5.142, 6.06, 23.651], [4.778, 7.835, 19.544], [6.365, 6.423, 19.794], [0.545, 8.043, 19.662], [0.124, 4.338, 19.432], [5.138, 2.568, 23.648], [6.379, 5.808, 15.973], [2.587, 6.625, 16.194], [1.195, 7.823, 23.289], [1.19, 0.822, 23.284], [4.026, 0.89, 18.035], [3.779, 9.568, 22.178], [7.585, 6.066, 23.71], [9.023, 2.573, 22.176], [9.195, 6.243, 20.093], [10.395, 9.581, 23.67], [3.774, 2.569, 22.171], [6.885, 4.1, 18.439], [7.395, 7.187, 17.488], [6.356, 9.112, 19.328], [0.242, 0.486, 16.14], [1.344, 2.338, 19.575], [6.435, 4.317, 23.278], [0.009, 0.802, 19.628], [9.032, 9.573, 22.19], [2.664, 7.82, 21.894], [8.098, 2.55, 18.208], [9.281, 2.638, 20.017], [2.849, 7.943, 18.45], [4.874, 9.292, 15.629], [3.365, 9.388, 12.274], [9.451, 3.053, 13.7], [6.203, 6.742, 16.915], [8.357, 5.364, 16.432], [6.796, 1.676, 12.832], [9.798, 7.911, 18.104], [8.631, 3.97, 12.116], [9.596, 6.837, 16.015], [4.066, 1.034, 15.34], [7.709, 0.793, 12.329], [4.99, 7.194, 17.458], [2.872, 0.78, 15.931], [10.131, 9.139, 16.102], [6.378, 0.587, 15.28], [7.239, 2.366, 13.974], [9.834, 7.966, 16.686], [7.005, 1.801, 15.245], [7.514, 2.443, 16.291], [2.037, 1.746, 16.472], [5.105, 0.1, 15.41]]}, "structure_after_r2SCAN": {"cell_angstrom": [10.5, 10.5, 29.0], "elements": "O Si O O O O O O Si Si O O O Si O O O Si O O Si O O O Si Si O Si Si Si Si O O O O O O Si Si O Si O Si O O O O O Si Si O O O Si O O O Si O O Si O Si O O Si Si O O O O O Hf O O O Hf O O O O O O O O O Hf O Hf O O O O O O O Hf O O O O O Hf O Hf O O O Hf O Hf Hf Hf O O O Hf O Hf Hf O O O Hf Hf O Hf O Hf O O Hf O O O Hf O Hf Hf Hf O Hf O O O O Zr B Zr B O O O O O O B O O O B B O O B", "tags": "110000110001111101010001101100011000100010010101110001001001010101101000212111222211222212122122111221111212222212121111211221222122111112122111111111111111111111111", "positions_angstrom": [[0.792, 3.308, 12.967], [0.887, 1.026, 9.407], [7.84, 9.416, 5.756], [8.157, 5.403, 7.545], [1.144, 0.239, 6.002], [3.814, 4.537, 5.743], [7.467, 9.354, 10.417], [6.485, 0.998, 9.861], [5.002, 1.686, 6.278], [2.759, 5.348, 6.706], [5.724, 2.92, 5.532], [5.632, 2.037, 12.504], [4.917, 9.312, 10.228], [4.76, 8.83, 11.777], [7.243, 6.151, 11.696], [4.789, 7.227, 12.01], [7.448, 3.324, 9.053], [8.702, 5.432, 11.452], [1.737, 1.59, 8.124], [9.181, 4.722, 15.097], [8.158, 5.497, 5.917], [0.932, 2.723, 5.804], [3.029, 6.828, 6.124], [9.118, 5.11, 9.908], [9.969, 8.125, 11.78], [9.995, 9.21, 8.808], [9.926, 8.44, 10.202], [1.586, 2.322, 11.998], [6.322, 9.556, 6.322], [4.019, 7.942, 6.74], [8.679, 4.283, 8.595], [5.408, 5.726, 10.005], [9.79, 6.53, 11.999], [1.177, 5.092, 6.604], [6.14, 9.698, 7.94], [0.122, 8.522, 5.759], [1.567, 0.812, 12.649], [4.744, 5.787, 8.602], [5.435, 4.437, 5.986], [9.903, 0.354, 8.857], [5.65, 5.934, 11.575], [5.652, 0.36, 5.661], [0.051, 3.935, 6.382], [5.076, 4.603, 12.299], [9.838, 3.474, 7.777], [5.046, 3.092, 10.146], [8.956, 8.503, 7.795], [1.685, 10.346, 10.262], [1.869, 9.938, 11.84], [6.128, 2.398, 9.17], [4.578, 7.365, 8.176], [5.369, 8.294, 5.908], [9.338, 4.465, 5.428], [7.512, 9.741, 12.013], [8.583, 6.984, 5.517], [2.973, 9.179, 6.649], [0.825, 2.218, 10.526], [1.333, 9.26, 6.606], [5.412, 1.902, 7.823], [3.142, 2.778, 11.879], [9.041, 8.372, 6.174], [6.044, 9.384, 12.617], [1.845, 1.586, 6.505], [8.773, 8.913, 12.564], [5.596, 4.886, 7.549], [4.698, 3.128, 11.727], [6.236, 9.944, 9.521], [3.397, 1.702, 6.095], [0.879, 8.735, 12.297], [3.217, 5.222, 8.288], [0.969, 8.95, 8.163], [6.674, 5.241, 5.288], [6.389, 8.14, 23.596], [1.183, 10.154, 19.629], [10.346, 6.402, 23.969], [3.807, 6.306, 20.284], [7.864, 8.03, 19.636], [9.276, 4.619, 18.139], [2.287, 9.898, 24.016], [5.092, 9.889, 23.966], [2.606, 4.642, 22.192], [10.386, 4.653, 22.006], [3.932, 9.886, 20.474], [9.769, 1.493, 18.045], [2.288, 6.392, 24.01], [7.862, 1.143, 22.205], [6.388, 1.141, 23.592], [7.534, 9.894, 24.022], [5.334, 4.849, 19.896], [10.393, 1.144, 22.009], [1.467, 4.47, 18.268], [10.338, 2.905, 23.96], [2.612, 1.143, 22.201], [1.146, 6.438, 19.753], [5.143, 8.134, 22.007], [7.864, 8.147, 22.211], [3.338, 8.594, 16.793], [6.968, 1.525, 19.344], [9.971, 1.643, 14.974], [5.135, 4.639, 22.0], [2.282, 2.897, 24.011], [2.24, 10.305, 16.312], [5.211, 0.89, 19.866], [9.187, 9.699, 20.401], [2.868, 2.868, 18.636], [10.394, 8.159, 22.016], [4.015, 4.575, 18.34], [7.858, 4.649, 22.199], [3.726, 6.392, 22.483], [7.529, 2.894, 24.011], [8.976, 6.397, 22.495], [1.138, 4.646, 23.589], [2.641, 6.094, 18.344], [5.141, 1.136, 22.004], [4.229, 2.901, 20.32], [5.091, 6.385, 23.961], [4.73, 8.149, 19.832], [6.319, 6.726, 20.074], [0.474, 8.349, 19.986], [0.008, 4.659, 19.711], [5.087, 2.892, 23.958], [6.386, 6.103, 16.236], [2.525, 6.883, 16.502], [1.144, 8.147, 23.599], [1.139, 1.146, 23.594], [4.011, 1.215, 18.353], [3.728, 9.893, 22.488], [7.534, 6.39, 24.02], [8.972, 2.898, 22.486], [9.151, 6.565, 20.398], [10.344, 9.905, 23.98], [3.722, 2.893, 22.481], [6.771, 4.288, 18.766], [7.399, 7.464, 17.764], [6.311, 9.407, 19.604], [0.265, 0.801, 16.449], [1.297, 2.627, 19.904], [6.384, 4.642, 23.588], [-0.053, 1.114, 19.934], [8.98, 9.898, 22.5], [2.613, 8.145, 22.204], [8.032, 2.819, 18.411], [9.208, 2.963, 20.289], [2.844, 8.245, 18.719], [4.843, 9.522, 15.843], [3.352, 9.437, 12.256], [9.518, 3.284, 13.868], [6.207, 7.029, 17.194], [8.396, 5.682, 16.58], [6.864, 1.742, 12.968], [9.772, 8.222, 18.396], [8.647, 4.038, 12.233], [9.642, 7.162, 16.288], [4.068, 1.288, 15.669], [7.711, 0.814, 12.439], [4.994, 7.488, 17.732], [2.896, 1.05, 16.304], [10.07, 9.488, 16.423], [6.352, 0.79, 15.419], [7.371, 2.434, 14.103], [9.818, 8.296, 16.985], [7.042, 1.969, 15.396], [7.49, 2.63, 16.47], [2.056, 2.04, 16.808], [5.085, 0.33, 15.639]]}, "run_times": ["melt and quench of 2 cells with the learned potential PET-MAD, 64 runs (165 atoms): 2,003 to 8,393 s each on 4 vCPUs (AMD EPYC, Intel Xeon).", "r²SCAN relaxation, 128 runs (165 atoms): 113 to 844 s each on 16 vCPUs (AMD EPYC, Intel Xeon).", "HSE06 single point, 4 runs (165 atoms): 447 to 680 s each on 16 vCPUs (AMD EPYC, Intel Xeon)."]}